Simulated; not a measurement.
{"formula": "LiNp5S8", "space_group": "P1", "property": "electric field gradients and quadrupole couplings", "method": {"name": "r²SCAN", "program": "dft", "known_error": "In our tests on 74 crystals, none a known magnet or with a U, 83 quadrupole couplings lay typically 10% from the measured ones, but small ones can be far off, and in four salts with nearly degenerate d orbitals Fe's Mössbauer splittings were mostly 1.6 to 3 times too large."}, "notes": ["The gradients are for atoms at rest. Vzz is the tensor's principal value of largest size. A coupling is the size of eQVzz/h, for the isotope's tabulated quadrupole moment Q (Stone, IAEA, INDC(NDS)-0833, 2021). A site's number counts its element's sites in the structure's order.", "Spin–orbit coupling is left out, which can move the gradients at and beside Np. In our tests it moved some heavy elements' by next to nothing, and Bi's in Bi₂Se₃ by over half.", "The gradients are those of the magnetic state, whose order, uneven filling of the orbitals or slight distortion can give a site a gradient or an asymmetry that the structure's symmetry forbids. Where it makes a site's atoms differ, the largest is given. An NQR line leaves out the hyperfine field of that order, which would split it.", "The remaining notes are on the crystal's structure and ground state.", "A partly filled 5f shell has several states in r²SCAN, and a calculation can end in one that is up to 0.1 eV per atom above the lowest, with another gap and another ranking of the magnetic orders. An order of the 5f electrons can distort a crystal far more here than it really does: in our tests it strained a cubic one by 3.5%.", "The ground state's moments on neptunium are the spins alone, without the orbital moments that spin–orbit coupling brings. The real moments on neptunium, and their order, may be quite different, or they may vanish.", "r²SCAN puts the filled 5f levels of neptunium too high and the empty ones too low, so the real gap may be much wider than r²SCAN's.", "With spin–orbit coupling a gap in r²SCAN is usually too narrow, so it needn't be nearer the real one than the gap without.", "r²SCAN can choose the wrong magnetic order, or give one to a crystal that really has none."], "caution": "Some of these results are doubtful; see the notes after them.", "structure": {"cell": {"a": 7.328, "b": 7.336, "c": 7.342, "alpha": 109.7, "beta": 108.71, "gamma": 109.55}, "sites": [["Li", "1a", 0, 0, 0], ["Np", "1a", 0.1568, 0.8814, 0.5304], ["Np", "1a", 0.2854, 0.5058, 0.7849], ["Np", "1a", 0.5369, 0.6192, 0.412], ["Np", "1a", 0.6597, 0.1234, 0.2743], ["Np", "1a", 0.7938, 0.3873, 0.9174], ["S", "1a", 0.0631, 0.3987, 0.3089], ["S", "1a", 0.2755, 0.7485, 0.1691], ["S", "1a", 0.4143, 0.2593, 0.0108], ["S", "1a", 0.4311, 0.2654, 0.528], ["S", "1a", 0.5511, 0.9041, 0.8], ["S", "1a", 0.7668, 0.761, 0.1551], ["S", "1a", 0.9109, 0.1114, 0.6513], ["S", "1a", 0.925, 0.6177, 0.6714]], "relaxed_in": "r²SCAN", "starting_structure": "a calculated one from the Alexandria database"}, "values": {"sites": {"Li": {"Vzz_1e21_V_per_m2": 0.064, "asymmetry": 0.47, "Vzz_axis": "at 89° to its shortest bond (to S)", "isotope": "7Li", "quadrupole_coupling_size_MHz": 0.062, "highest_NQR_line_MHz": 0.032}, "Np1": {"Vzz_1e21_V_per_m2": null}, "Np2": {"Vzz_1e21_V_per_m2": null}, "Np3": {"Vzz_1e21_V_per_m2": null}, "Np4": {"Vzz_1e21_V_per_m2": null}, "Np5": {"Vzz_1e21_V_per_m2": null}, "S1": {"Vzz_1e21_V_per_m2": 2.18, "asymmetry": 0.95, "isotope": "33S", "quadrupole_coupling_size_MHz": 3.65, "highest_NQR_line_MHz": 2.08}, "S2": {"Vzz_1e21_V_per_m2": -1.95, "asymmetry": 0.19, "isotope": "33S", "quadrupole_coupling_size_MHz": 3.27, "highest_NQR_line_MHz": 1.65}, "S3": {"Vzz_1e21_V_per_m2": -1.89, "asymmetry": 0.92, "isotope": "33S", "quadrupole_coupling_size_MHz": 3.17, "highest_NQR_line_MHz": 1.8}, "S4": {"Vzz_1e21_V_per_m2": -2.32, "asymmetry": 0.23, "isotope": "33S", "quadrupole_coupling_size_MHz": 3.89, "highest_NQR_line_MHz": 1.96}, "S5": {"Vzz_1e21_V_per_m2": -1.79, "asymmetry": 0.39, "isotope": "33S", "quadrupole_coupling_size_MHz": 3.01, "highest_NQR_line_MHz": 1.54}, "S6": {"Vzz_1e21_V_per_m2": -2.04, "asymmetry": 0.63, "isotope": "33S", "quadrupole_coupling_size_MHz": 3.43, "highest_NQR_line_MHz": 1.82}, "S7": {"Vzz_1e21_V_per_m2": -1.57, "asymmetry": 0.1, "isotope": "33S", "quadrupole_coupling_size_MHz": 2.64, "highest_NQR_line_MHz": 1.32}, "S8": {"Vzz_1e21_V_per_m2": -1.57, "asymmetry": 0.96, "isotope": "33S", "quadrupole_coupling_size_MHz": 2.64, "highest_NQR_line_MHz": 1.51}}}, "ground_state": {"method": "r²SCAN", "program": "dft", "energy_above_hull_meV_per_atom": 23, "magnetic_order": "ferromagnetic", "kind_of_order_is_decided_in_this_method": false}, "notes_on_the_results": {"notes": ["In 10²¹ V/m², Vzz comes out as +15.6 (asymmetry 0.24) at Np1, +11.8 (asymmetry 0.13) at Np2, +18.8 (asymmetry 0.51) at Np3, +16.4 (asymmetry 0.26) at Np4 and +16.1 (asymmetry 0.35) at Np5. That isn't given as a value, since the f shell may be partly filled, and this calculation can't be relied on for which of its orbitals are filled.", "Where the asymmetry is near 1, Vzz's sign and axis say little.", "The remaining notes are on the crystal's structure and ground state.", "The crystal's relaxation began in space group I-4 with 14 atoms in the primitive cell, and didn't keep that symmetry.", "The magnetic order is undecided, since an order that lay near or below parallel spins in rougher runs has no final run on this structure."]}, "run_times": {"this_property": ["r²SCAN single point with electric field gradients, with its SCF unconverged (14 atoms, 6×6×6 k-mesh, spin-polarised): 14 min on 16 vCPUs (Intel Xeon).", "r²SCAN single point with electric field gradients (14 atoms, 6×6×6 k-mesh, spin-polarised): 23 min on 16 vCPUs (Intel Xeon).", "Together these used 9.8 vCPU-hours."]}}